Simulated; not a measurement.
{"formula": "AgAu5Zn6", "space_group": "Cmmm", "property": "orbital make-up of the electronic states", "method": {"name": "r²SCAN, with Löwdin's projections of the states", "program": "our DFT code", "known_error": "In our tests on 61 crystals, our DFT code and VASP agreed within 0.05 eV on a centre and 1 point on a share nine times in ten, but another choice of orbitals often changes a share by 10 to 60% of itself, and typically moves a centre by 0.1 eV, or by 0.3 for an early metal's d and 0.7 for a metal's p."}, "notes": ["Our DFT code projects the states on free atoms' orbitals, made orthogonal by Löwdin's method, and our own script averages over energy, so counts and shares are approximate.", "A shell's centre is the mean energy of the middle 80% of its filled states, over all its element's atoms, and its marks are the means around their 10% and 90% points. Its count includes its share of the bonds, so a formally empty shell has one too.", "In our tests against measurement (in arXiv:1505.05245 and arXiv:2007.11150), r²SCAN put the d states of Zn and Cd 1.6 to 3.2 eV too high.", "Energies are from the Fermi level, and states are counted down to −12 eV, or −17 for Zn 3d. A shell may have gaps between its marks, so its centre is a mean and needn't be a level. Weight in a distant band can pull a mark far out, and the centre too.", "Densities of states are of both spins, and are converged to about 5%, except beside narrow peaks and in dips. Those at the Fermi level are averaged over about 0.1 eV, so beside a steep edge they take in its tail.", "These states are calculated without spin–orbit coupling, which would split Au 5d."], "caution": "Some of these results are doubtful; see the notes after them.", "structure": {"cell": {"a": 4.412, "b": 13.269, "c": 6.399}, "sites": [["Ag", "2a", 0, 0, 0], ["Au", "2d", 0, 0, 0.5], ["Au", "4i", 0, 0.3415, 0], ["Au", "4j", 0, 0.3312, 0.5], ["Zn", "4l", 0, 0.5, 0.26], ["Zn", "8n", 0, 0.1691, 0.246]], "relaxed_in": "r²SCAN", "starting_structure": "a calculated one from the Alexandria database"}, "values": {"filled_shells": {"Ag 4d": {"electrons_per_atom": 9.9, "centre_eV": -5.4, "lower_mark_eV": -7.0, "upper_mark_eV": -4.2}, "Au 5d": {"electrons_per_atom": 9.8, "centre_eV": -5.16, "lower_mark_eV": -7.2, "upper_mark_eV": -3.8}, "Zn 3d": {"electrons_per_atom": 10.0, "centre_eV": -7.92, "lower_mark_eV": -8.3, "upper_mark_eV": -6.8}}, "states_at_the_fermi_level_per_eV_per_atom": 0.23, "mean_states_per_eV_per_atom_in_ranges_from_the_fermi_level": {"−1.5 to 0 eV": 0.26, "−0.3 to 0 eV": 0.23, "0 to 0.3 eV": 0.22, "0 to 1.5 eV": 0.21}, "shares_at_the_fermi_level_percent": {"Au 5d": 10, "Ag 4d": 1, "Zn 3d": 1, "the rest": 88}, "states_at_the_fermi_level_per_eV_per_atom_of_its_element": {"Ag 4d": 0.032, "Au 5d": 0.052, "Zn 3d": 0.005}}, "ground_state": {"method": "r²SCAN", "program": "our DFT code", "energy_above_hull_meV_per_atom": 8, "magnetic_order": "none"}, "notes_on_the_results": {"notes": ["Within 1.5 eV of the Fermi level the density of states, per eV and atom and averaged over about 0.1 eV, is highest (0.29) at the lower end of that range. Within 1.5 eV of the Fermi level it is lowest (0.19) at +1.00 eV.", "The rest of the states lies in shells that aren't named, such as most elements' outer s, or in no orbital, as between the atoms. At the Fermi level it is so large that the named shells are a poor description. Most metals' empty p shells aren't projected on, so their neighbours' counts and shares take in part of that weight.", "The remaining notes are on the crystal's structure and ground state.", "The crystal's relaxation began in space group C2/m with 12 atoms in the primitive cell, and ended within 0.03 Å of the higher symmetry of space group Cmmm."]}, "run_times": {"this_property": ["Our DFT code, r²SCAN single point with density of states (12 atoms, 486 k-points, 2,816-point k-mesh for the density of states): 53 s on 16 vCPUs (AMD EPYC)."]}}